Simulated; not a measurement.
{"formula": "Y2ScAlO6", "space_group": "P2_1/c", "property": "orbital make-up of the electronic states", "method": {"name": "r²SCAN, with Löwdin's projections of the states", "program": "our DFT code", "known_error": "In our tests on 61 crystals, our DFT code and VASP agreed within 0.05 eV on a centre and 1 point on a share nine times in ten, but another choice of orbitals often changes a share by 10 to 60% of itself, and typically moves a centre by 0.1 eV, or by 0.3 for an early metal's d and 0.7 for a metal's p."}, "notes": ["Our DFT code projects the states on free atoms' orbitals, made orthogonal by Löwdin's method, and our own script averages over energy, so counts and shares are approximate.", "A shell's centre is the mean energy of the middle 80% of its filled states, over all its element's atoms, and its marks are the means around their 10% and 90% points. Its count includes its share of the bonds, so a formally empty shell has one too.", "What a shell has below the lowest energy that is counted, as in the 2s bands of N, O and F, is left out, so its count can be short.", "Energies are from the valence-band top, and states are counted down to −12 eV. A shell may have gaps between its marks, so its centre is a mean and needn't be a level. Weight in a distant band can pull a mark far out, and the centre too.", "The shares of the highest filled and the lowest empty state are means over any states that are degenerate with them. Those within 0.3 eV can differ, since a flatter band nearby can outweigh that state.", "The rest of the states lies in shells that aren't named, such as most elements' outer s, or in no orbital, as between the atoms. Most metals' empty p shells aren't projected on, so their neighbours' counts and shares take in part of that weight.", "The d shells of Y and Sc are wide enough to take in part of the neighbours' states, so their weight in the filled states can be too high.", "The remaining notes are on the crystal's structure and ground state.", "The gap in r²SCAN is typically 20 to 30% too narrow, by our tests."], "structure": {"cell": {"a": 5.293, "b": 5.548, "c": 9.266, "beta": 124.55}, "sites": [["Y", "4e", 0.2666, 0.062, 0.7498], ["Sc", "2a", 0, 0, 0], ["Al", "2d", 0.5, 0, 0.5], ["O", "4e", 0.1537, 0.039, 0.2617], ["O", "4e", 0.2624, 0.6884, 0.0544], ["O", "4e", 0.3736, 0.2083, 0.0584]], "relaxed_in": "r²SCAN", "starting_structure": "a calculated one from the Alexandria database"}, "values": {"filled_shells": {"Y 4d": {"electrons_per_atom": 1.2, "centre_eV": -2.36, "lower_mark_eV": -4.0, "upper_mark_eV": -0.8}, "Sc 3d": {"electrons_per_atom": 1.2, "centre_eV": -2.39, "lower_mark_eV": -4.0, "upper_mark_eV": -1.0}, "Al 3p": {"electrons_per_atom": 0.6, "centre_eV": -3.35, "lower_mark_eV": -3.9, "upper_mark_eV": -2.1}, "O 2p": {"electrons_per_atom": 5.0, "centre_eV": -1.83, "lower_mark_eV": -3.8, "upper_mark_eV": -0.4}}, "shares_within_0.3_eV_of_the_valence_band_top_percent": {"O 2p": 95, "Y 4d": 2, "Sc 3d": 1, "the rest": 2}, "shares_within_0.3_eV_of_the_conduction_band_bottom_percent": {"Sc 3d": 55, "Y 4d": 32, "O 2p": 8, "Al 3p": 1, "the rest": 3}, "shares_of_the_highest_filled_state_percent": {"O 2p": 97, "Y 4d": 1, "the rest": 2}, "shares_of_the_lowest_empty_state_percent": {"Sc 3d": 53, "Y 4d": 38, "O 2p": 5, "Al 3p": 2, "the rest": 3}}, "ground_state": {"method": "r²SCAN", "program": "our DFT code", "energy_above_hull_meV_per_atom": 31, "magnetic_order": "none"}, "run_times": {"this_property": ["Our DFT code, r²SCAN single point with density of states (20 atoms, 100 k-points, 880-point k-mesh for the density of states): 35 s on 16 vCPUs (AMD EPYC)."]}}